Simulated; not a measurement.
{"formula": "HoCoC2", "space_group": "Amm2", "property": "electric field gradients and quadrupole couplings", "method": {"name": "r²SCAN", "program": "our DFT code", "known_error": "In our tests on 74 crystals, 83 quadrupole couplings of various elements lay typically 10% from the measured ones, and within 25% four times in five, though small ones can be far off."}, "notes": ["The gradients are for atoms at rest. Vzz is the tensor's principal value of largest size. A coupling is the size of eQVzz/h, for the isotope's tabulated quadrupole moment Q (Stone, IAEA, INDC(NDS)-0833, 2021).", "In our tests on five metals of lanthanides with 4f in the core, each relaxed in both codes, our DFT code's and VASP's gradients at atoms other than the lanthanide and Pt differed by up to a quarter, and small ones and their asymmetries by more.", "Any hyperfine field from the 4f moments of Ho is left out.", "The remaining notes are on the crystal's structure and ground state.", "Ho is calculated as trivalent, with its 4f electrons held in the core, so their moment and levels are left out. Its PAW file is pslibrary's, regenerated with an added f projector that was set by agreement with VASP."], "caution": "Some of these results are doubtful; see the notes after them.", "structure": {"cell": {"a": 3.529, "b": 4.461, "c": 5.944}, "sites": [["Ho", "2a", 0, 0, 0], ["Co", "2b", 0.5, 0, 0.3845], ["C", "4e", 0.5, 0.1542, 0.693]], "relaxed_in": "r²SCAN", "starting_structure": "a calculated one from the Materials Project"}, "values": {"sites": {"Ho": {"Vzz_1e21_V_per_m2": null}, "Co": {"Vzz_1e21_V_per_m2": 8.51, "asymmetry": 0.23, "Vzz_axis": "along a", "isotope": "59Co", "quadrupole_coupling_size_MHz": 86.4, "highest_NQR_line_MHz": 18.4}, "C": {"Vzz_1e21_V_per_m2": -2.71, "asymmetry": 0.94}}}, "ground_state": {"method": "r²SCAN", "program": "our DFT code", "energy_above_hull_meV_per_atom": 0, "magnetic_order_without_4f_moments": "none"}, "notes_on_the_results": {"notes": ["In 10²¹ V/m², Vzz comes out as +4.18 (asymmetry 0.89) at Ho. That isn't given as a value, since the 4f electrons are frozen as a round shell, which leaves out their own gradient.", "By Löwdin's projections, Co's d orbitals hold 7.83 electrons, and dxy + dx²−y² − (dxz + dyz)/2 − dz² is −0.28, with z along the axis of Vzz. These counts move charge from anions to cations, so they compare only between sites with like neighbours, and to about 0.03 electron. A positive imbalance makes Vzz more positive, but uneven p orbitals, which aren't counted, often outweigh it.", "At C, a coarser mesh of k-points may change the gradient by up to a quarter, or by 0.04 × 10²¹ V/m² where it is small.", "Where the asymmetry is near 1, Vzz's sign and axis say little."]}, "run_times": {"this_property": ["Our DFT code, r²SCAN single point with electric field gradients, 2 runs (4 atoms): 16 s (8,424 k-points) and 21 s (21,250 k-points) on 16 vCPUs (AMD EPYC).", "Our DFT code, r²SCAN single point (4 atoms, 4,500 k-points): 44 s on 4 vCPUs (AMD EPYC).", "Together these used 13 vCPU-minutes."]}}